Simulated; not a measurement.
{"material": "amorphous Ni₈₂P₁₁Zr₇", "nominal_atomic_percent": {"Ni": 82.0, "P": 11.0, "Zr": 7.0}, "how_its_cells_were_made": "The learned potential PET-MAD-S 1.6 cooled 6 melts of about 100 atoms (starting temperature 1600 to 1800 K) at 18 to 19 K/ps, with its pressure corrected to DFT's, to 45% of their starting temperature, and then to 300 K in a few ps. VASP, in r²SCAN at one k-point, with collinear spin from a ferromagnetic start, then relaxed each glass's atoms and volume at 0 K. So fast a quench leaves more disorder than a real glass has, and the composition may really crystallise or unmix.", "cell": "Number 1 of 6. One cell's values scatter about the glass's.", "atoms_in_the_cell": {"Ni": 85, "P": 12, "Zr": 7}, "structure": {"method": "A learned potential's quench, relaxed in r²SCAN by VASP.", "cubic_cell_side_angstrom": 10.575, "positions_angstrom": {"Ni": [[0.37, 7.24, 5.4], [0.99, 0.39, 7.68], [6.16, 0.84, 6.13], [8.36, 0.62, 1.08], [3.94, 1.92, 5.38], [1.16, 3.63, 9.28], [5.56, 3.4, 1.87], [3.36, 3.91, 2.45], [2.51, 8.62, 4.24], [9.06, 4.92, 1.27], [5.86, 0.97, 1.03], [5.95, 4.31, 7.95], [3.22, 8.08, 8.32], [5.84, 9.28, 6.87], [0.31, 3.53, 2.66], [4.91, 6.49, 7.59], [7.56, 2.46, 7.63], [2.66, 1.72, 9.06], [10.03, 5.82, 3.33], [4.43, 10.23, 4.75], [4.73, 2.05, 7.73], [9.99, 8.36, 3.36], [4.16, 4.51, 6.24], [7.83, 2.62, 5.17], [8.84, 2.17, 2.92], [9.37, 10.43, 9.27], [7.02, 7.1, 6.44], [7.13, 9.36, 2.2], [9.63, 7.95, 9.61], [2.05, 0.37, 5.33], [2.93, 4.6, 0.12], [4.03, 8.18, 6.02], [0.41, 5.06, 7.38], [6.8, 5.35, 1.24], [6.79, 9.45, 4.74], [3.64, 10.53, 7.14], [9.27, 6.88, 7.47], [2.39, 6.48, 6.38], [0.9, 9.36, 10.17], [10.4, 1.63, 4.72], [9.04, 5.66, 5.47], [10.22, 9.03, 7.46], [7.58, 9.16, 10.31], [4.53, 9.71, 2.29], [5.24, 3.45, 4.15], [8.78, 8.4, 5.53], [1.71, 5.49, 2.13], [9.81, 3.3, 6.39], [6.14, 2.3, 9.67], [1.77, 2.64, 0.99], [5.43, 5.64, 3.27], [4.05, 2.4, 0.33], [8.82, 10.38, 3.71], [0.95, 4.66, 4.99], [0.94, 7.2, 8.1], [4.58, 0.28, 9.54], [6.7, 4.92, 5.52], [5.39, 4.44, 10.22], [2.69, 0.42, 0.89], [0.11, 9.78, 5.17], [4.11, 1.59, 2.65], [2.03, 2.09, 3.65], [9.96, 5.52, 9.51], [1.54, 8.91, 1.92], [3.13, 6.01, 4.2], [3.49, 8.86, 0.12], [0.69, 1.11, 10.07], [7.92, 4.03, 9.71], [10.45, 6.99, 1.3], [7.59, 4.3, 3.25], [3.44, 7.31, 2.13], [1.82, 8.9, 6.6], [8.32, 4.78, 7.53], [8.19, 7.23, 1.0], [5.12, 8.02, 3.85], [6.86, 0.24, 8.57], [2.76, 5.36, 8.32], [9.84, 2.67, 0.48], [5.74, 7.54, 1.34], [4.38, 6.62, 9.96], [5.54, 8.52, 9.02], [7.55, 2.88, 1.11], [7.91, 8.78, 7.94], [9.55, 9.19, 1.17], [9.88, 2.33, 8.51]], "P": [[5.6, 9.51, 0.4], [0.52, 4.52, 0.6], [4.49, 5.58, 1.33], [9.5, 3.81, 4.28], [2.58, 10.07, 9.03], [2.96, 3.84, 4.55], [5.14, 6.43, 5.36], [2.69, 10.54, 3.18], [1.25, 7.17, 3.32], [3.84, 3.61, 8.89], [5.9, 2.97, 6.15], [8.2, 1.67, 9.73]], "Zr": [[8.79, 0.42, 6.5], [1.81, 6.9, 10.38], [7.17, 6.51, 9.26], [1.78, 2.7, 6.75], [6.5, 1.11, 3.47], [0.25, 0.66, 2.15], [7.63, 7.06, 3.53]]}}, "density": {"method": "The volume that VASP's r²SCAN gave after the learned potential's quench.", "known_error": "Against 31 measured amorphous metals it was 3% high on average, and its root-mean-square error in a change was 9%.", "g_per_cm3": 8.42}}